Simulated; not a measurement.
{"material": "TiAl(101) on AlN(11−20) (wurtzite structure)", "family": "metal films on ceramics with which they would react", "design": {"metal": "TiAl(101)", "substrate": "AlN(11-20)"}, "interface": "TiAl(101) on AlN(11−20) (wurtzite structure)", "metal_structure": "L1₀", "model": "A clean film on a clean face, at 0 K. It is strained to a common cell with at least six of its atoms to a layer, and never to a smaller one or a multiple of that, even where the two lattices match, so it usually meets the face at many different sites. The work of adhesion is the work to part them, or twice the metal's surface energy if that is less. The contact angle follows from it by the Young–Dupré equation.", "method": "r²SCAN+rVV10 with PAW at 450 eV, in the DFT code. The learned potential PET-MAD searched for the face's reconstruction and the film's placing, and DFT relaxed the lowest that it found, with the ceramic's lower half held and the film's outer layers rigid. There is no dipole correction. Each material's crystal and surface energy, and an insulator's band edges, were calculated once beforehand, and aren't among this design's timed runs.", "check_against_measurements": {"summary": "This method failed its check. On 45 pairs that would react, changes in the work of adhesion were 1.3 J/m² from those of liquid drops, mostly read at second hand, where 0.45 was allowed and predicting none gives 0.94. Under half of the large changes had the right sign. The drops' works were divided by 0.78, for temperature. A real drop lies on the products of its reaction, while this film lies on the unreacted crystal. The angle was not scored, and the height and any barrier are unchecked.", "properties": {}}, "warnings": ["The film is perfectly ordered, and none of its elements is let gather at a face. Its contact angle is only formal."], "work_of_adhesion_J_per_m2": 2.32, "work_to_part_J_per_m2": 2.32, "work_to_part_before_sides_relax_J_per_m2": 3.71, "work_to_part_by_PET_MAD_J_per_m2": 1.9, "given_back_as_sides_relax_J_per_m2": {"film": 0.89, "ceramic": 0.5}, "contact_angle_degrees": 82, "metal_surface_energy_J_per_m2": 2.05, "ceramic_surface_energy_mean_of_both_faces_J_per_m2": 2.71, "first_layer_above_highest_ceramic_atom_angstrom": 2.16, "first_layer_to_nearest_ceramic_atom": {"Al–Al": {"least_angstrom": 2.63, "mean_angstrom": 2.73, "film_atoms": 4, "film_atoms_near_the_least": 4, "near_means_within_angstrom": 0.35}, "Al–N": {"least_angstrom": 1.92, "mean_angstrom": 2.97, "film_atoms": 4, "film_atoms_near_the_least": 1, "near_means_within_angstrom": 0.35}, "Ti–Al": {"least_angstrom": 2.66, "mean_angstrom": 2.76, "film_atoms": 4, "film_atoms_near_the_least": 4, "near_means_within_angstrom": 0.35}, "Ti–N": {"least_angstrom": 1.98, "mean_angstrom": 2.42, "film_atoms": 4, "film_atoms_near_the_least": 3, "near_means_within_angstrom": 0.35}}, "in_the_top_angstrom_of_a_cell_of_the_bare_face": "2 N and 2 Al", "area_angstrom2": 53.5, "film_principal_strains": [0.0199, -0.0535], "angle_as_laid_between_film_shortest_in_plane_bond_and_face_shortest_repeat_degrees": 28.4, "k_mesh": [5, 3, 1], "electron_barrier_with_HSE06_edges_eV": 2.51, "ceramic_HSE06_gap_on_its_mesh_eV": 5.63, "barrier_range_over_the_middle_atoms_eV": 0.15, "barrier_definition": "The bulk's HSE06 conduction edge, lined up on the electrostatic potential at the slab's middle atoms, less the slab's r²SCAN+rVV10 Fermi level. The range is the span of those atoms' line-ups. That span is between single sites of a thin, relaxed slab, and isn't the mean's error. In 173 test designs the innermost atoms alone moved the mean by at most about 0.25 eV.", "bulk_HSE06_and_r2SCAN_edges_seconds_on_16_CPUs": 20, "crystals": ["TiAl is indexed in P4/mmm, with a = 2.806 Å, c = 4.057 Å, as DFT relaxed it. It started from the Materials Project's entry mp-1953, which PET-MAD relaxed first."], "structure_relaxed_by_PET_MAD": {"cell_angstrom": [[-5.374, 0.0, 0.0], [0.0, -9.945, 0.0], [0.0, 0.0, 28.078]], "elements": ["Al", "Al", "Al", "Al", "N", "N", "N", "N", "Al", "Al", "N", "N", "Al", "Al", "N", "N", "Al", "Al", "N", "N", "Al", "Al", "N", "N", "Al", "Al", "Al", "Al", "N", "N", "N", "N", "Al", "Al", "Al", "Al", "N", "N", "N", "N", "Al", "Al", "N", "N", "Al", "Al", "N", "N", "Ti", "Ti", "Ti", "Ti", "Al", "Al", "Al", "Al", "Ti", "Ti", "Ti", "Ti", "Al", "Al", "Al", "Al", "Ti", "Ti", "Ti", "Ti", "Al", "Al", "Al", "Al", "Ti", "Ti", "Ti", "Ti", "Al", "Al", "Al", "Al"], "positions_angstrom": [[-0.736, -5.057, 5.665], [-0.736, -0.084, 5.665], [-4.64, -2.571, 5.665], [-4.64, -7.544, 5.665], [-0.895, -1.849, 5.5], [-0.895, -6.821, 5.5], [-4.481, -4.335, 5.5], [-4.481, -9.308, 5.5], [-3.575, -4.956, 6.987], [-3.575, -9.928, 6.987], [-3.582, -1.881, 7.018], [-3.582, -6.853, 7.018], [-1.8, -2.469, 6.987], [-1.8, -7.442, 6.987], [-1.794, -4.367, 7.019], [-1.794, -9.339, 7.019], [-0.896, -4.969, 8.59], [-0.896, -9.942, 8.59], [-0.896, -1.894, 8.59], [-0.896, -6.867, 8.59], [-4.479, -2.483, 8.59], [-4.479, -7.456, 8.59], [-4.479, -4.38, 8.59], [-4.479, -9.353, 8.59], [-3.558, -4.974, 10.119], [-3.598, -9.945, 10.122], [-1.788, -2.476, 10.135], [-1.793, -7.465, 10.129], [-3.582, -1.895, 10.137], [-3.581, -6.867, 10.153], [-1.769, -4.382, 10.153], [-1.808, -9.356, 10.155], [-0.843, -4.986, 11.669], [-0.94, -9.943, 11.721], [-4.482, -2.5, 11.668], [-4.473, -7.443, 11.709], [-0.88, -1.883, 11.701], [-0.888, -6.876, 11.716], [-4.434, -4.389, 11.712], [-4.536, -9.332, 11.682], [-3.461, -4.931, 13.221], [-3.65, -0.043, 13.142], [-3.541, -1.906, 13.151], [-3.55, -6.808, 13.243], [-1.751, -2.445, 13.259], [-1.797, -7.492, 13.227], [-1.674, -4.358, 13.223], [-1.894, -9.358, 13.268], [-6.644, -11.985, 15.97], [-7.569, -9.477, 15.32], [-5.968, -14.368, 14.887], [-9.225, -16.89, 15.208], [-4.895, -9.559, 15.634], [-6.473, -16.98, 15.749], [-9.433, -12.007, 14.995], [-8.502, -14.298, 15.893], [-9.024, -10.592, 17.867], [-5.066, -17.971, 17.918], [-7.661, -12.979, 18.113], [-6.445, -15.396, 17.846], [-6.368, -10.416, 17.99], [-7.761, -17.954, 17.892], [-4.957, -13.055, 17.807], [-9.126, -15.574, 18.023], [-5.016, -11.395, 20.27], [-6.36, -18.854, 20.27], [-9.047, -13.882, 20.27], [-7.703, -16.368, 20.27], [-7.703, -11.395, 20.27], [-9.047, -18.854, 20.27], [-6.36, -13.881, 20.27], [-5.016, -16.368, 20.27], [-6.32, -12.2, 22.578], [-7.664, -9.713, 22.578], [-4.977, -14.686, 22.578], [-9.008, -17.172, 22.578], [-4.977, -9.713, 22.578], [-6.32, -17.172, 22.578], [-9.008, -12.2, 22.578], [-7.664, -14.686, 22.578]]}, "structure_relaxed_by_DFT": {"cell_angstrom": [[-5.374, 0.0, 0.0], [0.0, -9.945, 0.0], [0.0, 0.0, 28.078]], "elements": ["Al", "Al", "Al", "Al", "N", "N", "N", "N", "Al", "Al", "N", "N", "Al", "Al", "N", "N", "Al", "Al", "N", "N", "Al", "Al", "N", "N", "Al", "Al", "Al", "Al", "N", "N", "N", "N", "Al", "Al", "Al", "Al", "N", "N", "N", "N", "Al", "Al", "N", "N", "Al", "Al", "N", "N", "Ti", "Ti", "Ti", "Ti", "Al", "Al", "Al", "Al", "Ti", "Ti", "Ti", "Ti", "Al", "Al", "Al", "Al", "Ti", "Ti", "Ti", "Ti", "Al", "Al", "Al", "Al", "Ti", "Ti", "Ti", "Ti", "Al", "Al", "Al", "Al"], "positions_angstrom": [[-0.736, -5.057, 5.665], [-0.736, -0.084, 5.665], [-4.64, -2.571, 5.665], [-4.64, -7.544, 5.665], [-0.895, -1.849, 5.5], [-0.895, -6.821, 5.5], [-4.481, -4.335, 5.5], [-4.481, -9.308, 5.5], [-3.575, -4.956, 6.987], [-3.575, -9.928, 6.987], [-3.582, -1.881, 7.018], [-3.582, -6.853, 7.018], [-1.8, -2.469, 6.987], [-1.8, -7.442, 6.987], [-1.794, -4.367, 7.019], [-1.794, -9.339, 7.019], [-0.896, -4.969, 8.59], [-0.896, -9.942, 8.59], [-0.896, -1.894, 8.59], [-0.896, -6.867, 8.59], [-4.479, -2.483, 8.59], [-4.479, -7.456, 8.59], [-4.479, -4.38, 8.59], [-4.479, -9.353, 8.59], [-3.556, -4.971, 10.127], [-3.6, -9.943, 10.129], [-1.79, -2.475, 10.145], [-1.79, -7.464, 10.136], [-3.584, -1.894, 10.128], [-3.577, -6.864, 10.14], [-1.768, -4.379, 10.141], [-1.811, -9.356, 10.136], [-0.835, -4.986, 11.67], [-0.942, -9.94, 11.713], [-4.488, -2.492, 11.676], [-4.471, -7.438, 11.71], [-0.887, -1.878, 11.691], [-0.882, -6.873, 11.695], [-4.431, -4.383, 11.7], [-4.541, -9.322, 11.661], [-3.456, -4.936, 13.22], [-3.664, -0.013, 13.145], [-3.56, -1.882, 13.144], [-3.542, -6.81, 13.222], [-1.757, -2.422, 13.279], [-1.785, -7.482, 13.227], [-1.672, -4.351, 13.192], [-1.903, -9.351, 13.22], [-6.626, -11.979, 15.953], [-7.531, -9.453, 15.273], [-5.984, -14.362, 14.862], [-9.174, -16.905, 15.211], [-4.879, -9.565, 15.611], [-6.402, -16.985, 15.708], [-9.428, -12.004, 14.992], [-8.499, -14.284, 15.879], [-9.004, -10.595, 17.794], [-5.079, -17.972, 17.889], [-7.667, -12.966, 18.094], [-6.453, -15.393, 17.809], [-6.352, -10.403, 17.954], [-7.754, -17.944, 17.839], [-4.968, -13.037, 17.782], [-9.134, -15.565, 17.985], [-5.024, -11.391, 20.22], [-6.367, -18.85, 20.22], [-9.054, -13.877, 20.22], [-7.711, -16.363, 20.22], [-7.711, -11.391, 20.22], [-9.054, -18.85, 20.22], [-6.367, -13.877, 20.22], [-5.023, -16.363, 20.22], [-6.328, -12.195, 22.528], [-7.672, -9.709, 22.528], [-4.984, -14.682, 22.528], [-9.015, -17.168, 22.528], [-4.984, -9.709, 22.528], [-6.328, -17.168, 22.528], [-9.015, -12.195, 22.528], [-7.672, -14.682, 22.528]]}, "notes_on_the_results": {"warnings": ["By PET-MAD's energies of known phases, these two would react, by 0.12 eV an atom. This is their contact before any new phase has grown."]}, "run_times": ["search of a film's placings with PET-MAD (80 atoms): 45 s on 16 vCPUs (Intel Xeon).", "r²SCAN+rVV10 relaxation of a slab, 5 runs (32 to 80 atoms): 45 to 387 s each on 16 vCPUs (AMD EPYC, Intel Xeon).", "r²SCAN+rVV10 levels of a slab (80 atoms): 40 s on 16 vCPUs (Intel Xeon)."]}